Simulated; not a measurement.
{"formula": "C13H24N2O", "space_group": "P2/c", "property": "Bader charges", "method": {"name": "r²SCAN+rVV10, with Bader's analysis of the density", "program": "our DFT code", "known_error": "In our tests on over 100 crystals, our DFT code's and VASP's mean charges of an element differed by 0.01 e in the median, and by about 0.3 e at most, in perchlorates, where our DFT code's match a calculation with all the electrons."}, "notes": ["Sites are numbered by element in the order of the structure's list, and are given only where an element's atoms differ by 0.05 e or more.", "A Bader charge is not an oxidation state: in a salt it's usually smaller, and in an alloy it also counts how the atoms share the space.", "Our own script averages the atoms' charges, and gives any maximum of the density on a bond between two like atoms of a non-metal or metalloid to those atoms.", "The remaining notes are on the crystal's structure and ground state.", "In a crystal of molecules, the gap in r²SCAN+rVV10 was typically 35 to 45% narrower than by G₀W₀ in our tests."], "values": {"mean_charges_e": {"C": 0.23, "H": 0.04, "O": -1.3, "N": -1.3}, "charges_of_unlike_sites_e": {"C1": 1.99, "C2": 0.02, "C3": 0.42, "C4": 0.02, "C5": 0.02, "C6": 0.02, "C7": 0.02, "H1": 0.01, "H2": 0.47, "H3": -0.01, "H4": 0.02, "H5": 0.01, "H6": -0.02, "H7": -0.02, "H8": 0.0, "H9": -0.02, "H10": -0.02, "H11": -0.01, "H12": 0.0}, "mean_basin_volumes_Å3": {"C": 7.7, "H": 6.4, "O": 15.2, "N": 13.3}}, "structure": {"cell": {"a": 11.382, "b": 4.591, "c": 11.575, "beta": 97}, "sites": [["C", "2e", 0, 0.184, 0.25], ["C", "4g", 0.1443, 0.2895, 0.0101], ["C", "4g", 0.1727, 0.2206, 0.1398], ["C", "4g", 0.2388, 0.1697, 0.9402], ["C", "4g", 0.2966, 0.3287, 0.1866], ["C", "4g", 0.3616, 0.2808, 0.987], ["C", "4g", 0.3909, 0.2102, 0.1161], ["H", "4g", 0.0574, 0.2018, 0.9772], ["H", "4g", 0.0741, 0.4366, 0.7062], ["H", "4g", 0.1383, 0.527, -0.0007], ["H", "4g", 0.1696, -0.0159, 0.1515], ["H", "4g", 0.2165, 0.2262, 0.8486], ["H", "4g", 0.238, 0.0691, 0.4447], ["H", "4g", 0.2968, 0.4322, 0.6829], ["H", "4g", 0.3158, 0.2687, 0.2784], ["H", "4g", 0.3649, 0.518, 0.9754], ["H", "4g", 0.3967, -0.0271, 0.1273], ["H", "4g", 0.4285, 0.1883, 0.9372], ["H", "4g", 0.4778, 0.2977, 0.1496], ["O", "2e", 0, 0.9124, 0.25], ["N", "4g", 0.0852, 0.3434, 0.2068]], "relaxed_in": "r²SCAN+rVV10", "starting_structure": "a measured one from the Crystallography Open Database"}, "ground_state": {"method": "r²SCAN+rVV10", "program": "our DFT code", "energy_above_hull_meV_per_atom": 58, "magnetic_order": "none"}, "notes_on_the_results": {"notes": ["The remaining notes are on the crystal's structure and ground state.", "Its volume ends 7% smaller than in the measured structure from which it began. The calculation leaves out thermal and zero-point expansion."]}, "run_times": {"this_property": ["Our DFT code, r²SCAN+rVV10 single point with Bader charges (80 atoms, 72 k-points): 32 s on 16 vCPUs (AMD EPYC)."]}}